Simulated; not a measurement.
{"formula": "CsMnF4", "space_group": "P4/n", "property": "lattice thermal conductivity", "of": {"temperature_K": 600}, "method": {"name": "the phonons' Boltzmann equation with three-phonon, four-phonon and isotope scattering but none by spins, and wave-like tunnelling between branches, on forces from r²SCAN+U", "program": "The DFT code, phono3py 4.13 and FourPhonon 1.3, with our own scripts for the force constants", "known_error": "In our tests near 300 K, some in PBEsol, crystals that were too anharmonic for this method or had imaginary modes came out at 0.3 to 4 times the measured value."}, "notes": ["The crystal is taken as perfectly ordered, and any mixing of its elements on one kind of site, as in a solid solution, would usually lower the conductivity, and greatly if their masses differ widely.", "The forces are those of the ferromagnetic state that was calculated, at 0 K. Heat that the spins carry is left out, and so is their scattering of phonons. That scattering would lower the lattice's part, above all where the spins are disordered. In our test at 300 K, MnF₂, MnO and MnTe, and NiO and Fe₂O₃ with a U, came out at 0.7 to 1.4 times their measured conductivities, but Cr₂O₃ at 3.4 times.", "An element's sites are numbered in the order in which the structure lists them.", "Wavevectors q are in the reciprocal axes of the conventional cell.", "The remaining notes are on the crystal's structure and ground state.", "In our tests on five chlorides and bromides, the gap in r²SCAN with a U was up to 1.5 eV too narrow. We have tested no fluoride, whose gap may be several eV too narrow.", "r²SCAN+U can choose the wrong magnetic order, or give one to a crystal that really has none."], "caution": "Some of these results are doubtful; see the notes after them.", "structure": {"origin_choice": 2, "cell": {"a": 7.973, "c": 6.333}, "sites": [["Cs", "2a", 0.25, 0.75, 0], ["Cs", "2c", 0.25, 0.25, 0.0574], ["Mn", "4e", 0, 0, 0.5], ["F", "8g", 0.0033, 0.7324, 0.5517], ["F", "8g", 0.0253, 0.4653, 0.784]], "relaxed_in": "r²SCAN+U (U = 1.7 eV on Mn)", "starting_structure": "a calculated one from the Materials Project"}, "values": {"conductivity_W_per_m_K": null}, "ground_state": {"method": "r²SCAN+U", "program": "dft", "energy_above_hull_meV_per_atom": 0, "magnetic_order": "ferromagnetic", "kind_of_order_is_decided_in_this_method": false}, "notes_on_the_results": {"notes": ["The conductivity isn't settled, since at 600 K the calculated widths of its phonons are on average 16.5% of their frequencies, counting none as over 100%, and we trust this perturbation theory only up to 8%. Without four-phonon scattering, whose calculated rates are unsure once they are so high, the mean width would be 8.6%. The fitted force constants give no imaginary phonon.", "The solution itself came to 0.63 W/(m K), as a mean over directions. That and the figures below may be far off, and count as no values. In our tests, crystals that were too anharmonic mostly came out at 0.4 to 0.9 times their measured conductivities, but CuI at 4 times. The force constants were fitted to the forces in 58 randomly displaced supercells, with Born charges found by perturbation theory with PBEsol+U, on the crystal as relaxed in that, with a U of 3.9 eV on Mn.", "By direction, the solution came to 0.72 W/(m K) in the plane of a and b, and 0.46 along c.", "The heat capacity is 2.37 MJ/(m³ K). In displacements as large as classical thermal motion's, the cubic forces are 29% of the harmonic ones. The strongest bonds set that figure, which says little of a loosely held atom. Over all the modes, most of which carry little heat, the phonons' widths are on average 16.5% of their frequencies, and would be 8.6% without four-phonon scattering. Four-phonon collisions make 44% of the scattering of those that carry the heat.", "Half of the heat is carried by phonons below 122 cm⁻¹, and nine tenths below 601, in a spectrum that reaches 683 and whose widest gap runs from 324 to 373. Half is carried by free paths of over 0.40 nm, in modes that hold 11% of the heat capacity. Half is carried by phonons that are faster than 1.6 km/s, and half by those that live longer than 0.25 ps. These medians follow whichever modes still carry the heat, so more scattering can raise them.", "By frequency, in steps of 100 cm⁻¹ from zero, the shares of the heat are 42, 24, 10, 4, 3, 8 and 10%. By branch, counted from the lowest at each wavevector, the first 6 carry 9, 6, 3, 3, 1 and 3%, and the other 66 together 74%.", "These are the 8 modes with the largest shares of the heat on this mesh of 343 wavevectors, each with its number of equivalent wavevectors, its frequency, speed and lifetime, and their joint share: branch 1 at q = (1/7, 0, 0), ×4, 11 cm⁻¹, 1.9 km/s, 6.5 ps, 2.0%; branch 4 at q = (0, 0, 1/7), ×2, 29 cm⁻¹, 3.6 km/s, 2.1 ps, 1.6%; branch 1 at q = (1/7, 0, 1/7), ×8, 18 cm⁻¹, 1.8 km/s, 2.5 ps, 1.5%; branch 2 at q = (1/7, 0, 0), ×4, 12 cm⁻¹, 1.9 km/s, 4.1 ps, 1.3%; branch 2 at q = (1/7, 0, 1/7), ×8, 23 cm⁻¹, 2.1 km/s, 1.6 ps, 1.2%; branch 1 at q = (0, 0, 1/7), ×2, 14 cm⁻¹, 1.9 km/s, 3.9 ps, 0.8%; branch 2 at q = (0, 0, 1/7), ×2, 14 cm⁻¹, 1.9 km/s, 3.9 ps, 0.8%; branch 1 at q = (1/7, 1/7, 0), ×4, 16 cm⁻¹, 1.8 km/s, 3.0 ps, 0.8%. The modes nearest Γ also stand for the longer waves that the mesh misses, so their shares, and those of the lowest frequencies, depend on the mesh. The four-phonon rates are sampled at random, so the lifetime and share of a mode that is scattered mostly that way can be far off.", "It would be 46% higher without four-phonon scattering, the same with one isotope of each element, and the same by relaxation times, which treat every collision as resisting the flow. Tunnelling between modes gives 63% of it, or 0.40 W/(m K), which is left out of the shares of the heat above. In grains of 100 nm, whose walls scatter every phonon, it is 0.63 W/(m K), or 100% as much. That includes 0.40 W/(m K) of tunnelling, which was calculated again with the walls' scattering added to the modes' widths. Of the heat in those grains, tunnelling aside, half is carried below 123 cm⁻¹ and nine tenths below 602, and the lowest three branches carry 18%. With tunnelling, the conductivity within such a grain is 0.71 W/(m K) along a, 0.71 along b and 0.46 along c. Tunnelling isn't calculated again for the mean values without four-phonon scattering and with one isotope of each element, but is held at 0.40 W/(m K).", "By the fitted force constants, the lowest optical mode at Γ is 27 cm⁻¹, with 64% of its kinetic energy on Cs (64% on Cs1) and 36% on F (26% on F1 and 10% on F2); and the lowest mode of the waves that double the cell, at X, is 33 cm⁻¹, with 83% of its kinetic energy on Cs (66% on Cs1 and 16% on Cs2) and 11% on F. Under 40 cm⁻¹ the fit can be off by tens of cm⁻¹, and can hide a weak instability. A mode can be low because its atoms are heavy, so these shares needn't show which atom is held most loosely.", "At 600 K its phonons are strongly damped. Heat then also shifts their frequencies, which is left out, and can change the value by a third or more.", "A separate calculation of its harmonic spectrum, by frozen waves, found no imaginary mode at its own wavevectors.", "The remaining notes are on the crystal's structure and ground state.", "The magnetic order is undecided, since the lowest states are too close to rank with confidence.", "The gap depends on the order: in r²SCAN+U and on the same k-points, another state, with opposed spins and no net moment, has a gap that is 0.09 eV wider."]}, "run_times": {"this_property": ["Drawing of randomly displaced supercells: 2 s on 4 vCPUs (AMD EPYC).", "r²SCAN+U single point, 62 runs (spin-polarised): from 19 s (72 atoms, 4 k-points) to 2.0 min (120 atoms, 2×2×2 k-mesh) on 16 vCPUs (AMD EPYC), summing to 42 min.", "PBEsol+U single point, 4 runs (24 atoms, spin-polarised): from 14 s (3×3×3 k-mesh, light settings) to 18 s (24 k-points) on 4 vCPUs (AMD EPYC), summing to 64 s.", "PBEsol+U single point (24 atoms, 96 k-points, spin-polarised): 15 s on 16 vCPUs (AMD EPYC).", "PBEsol+U search for the lowest filling of the orbitals, 2 runs (24 atoms, 8 k-points, spin-polarised, light settings): 13 to 17 s each on 4 vCPUs (AMD EPYC).", "PBEsol+U relaxation (24 atoms, 24 k-points, spin-polarised, 7 steps): 18 s on 16 vCPUs (AMD EPYC).", "PBEsol+U single point with band energies, 3 runs (24 atoms, 96 k-points, spin-polarised): from 16 s (bands at 19 k-points) to 18 s (bands at 28 k-points) on 16 vCPUs (AMD EPYC), summing to 51 s.", "PBEsol+U DFPT permittivity and Born charges with their ground state (24 atoms, 48 k-points, further k-points of its own for the field's response, spin-polarised): 68 s on 16 vCPUs (AMD EPYC).", "phono3py and FourPhonon, phonon Boltzmann transport with three-phonon scattering and randomly sampled four-phonon processes, after a fit of force constants to given forces (24 atoms, 343 three-phonon q-points): 4.1 min on 16 vCPUs (AMD EPYC).", "Together these used 13 vCPU-hours."]}}